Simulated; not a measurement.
{"formula": "Ba3Zr2S7", "space_group": "P4_2/mnm", "property": "electric field gradients and quadrupole couplings", "method": {"name": "r²SCAN+rVV10", "program": "dft", "known_error": "In our tests on 74 crystals, 83 quadrupole couplings of various elements lay typically 10% from the measured ones, and within 25% four times in five, though small ones can be far off."}, "notes": ["The gradients are for atoms at rest. Vzz is the tensor's principal value of largest size. A coupling is the size of eQVzz/h, for the isotope's tabulated quadrupole moment Q (Stone, IAEA, INDC(NDS)-0833, 2021). A site's number counts its element's sites in the structure's order."], "caution": "The crystal's structure or ground state is in some doubt; see the notes after the results.", "structure": {"cell": {"a": 7.094, "c": 25.373}, "sites": [["Ba", "4f", 0.2455, 0.2455, 0], ["Ba", "8j", 0.2624, 0.2624, 0.1813], ["Zr", "8j", 0.2506, 0.2506, 0.4002], ["S", "4e", 0, 0, 0.1111], ["S", "4e", 0, 0, 0.4176], ["S", "4g", 0.2087, 0.7913, 0], ["S", "8h", 0, 0.5, 0.0956], ["S", "8j", 0.2174, 0.2174, 0.3019]], "relaxed_in": "r²SCAN+rVV10", "starting_structure": "a measured one from the Crystallography Open Database"}, "values": {"sites": {"Ba1": {"Vzz_1e21_V_per_m2": -5.35, "asymmetry": 0.62, "isotope": "137Ba", "quadrupole_coupling_size_MHz": 30.6, "highest_NQR_line_MHz": 16.2}, "Ba2": {"Vzz_1e21_V_per_m2": -5.42, "asymmetry": 0.32, "isotope": "137Ba", "quadrupole_coupling_size_MHz": 30.9, "highest_NQR_line_MHz": 15.7}, "Zr": {"Vzz_1e21_V_per_m2": -2.55, "asymmetry": 0.5, "isotope": "91Zr", "quadrupole_coupling_size_MHz": 10.8, "highest_NQR_line_MHz": 3.11}, "S1": {"Vzz_1e21_V_per_m2": -1.99, "asymmetry": 0.32, "Vzz_axis": "along c", "isotope": "33S", "quadrupole_coupling_size_MHz": 3.35, "highest_NQR_line_MHz": 1.7}, "S2": {"Vzz_1e21_V_per_m2": 1.33, "asymmetry": 0.54, "Vzz_axis": "at right angles to c (towards a neighbouring Zr)", "isotope": "33S", "quadrupole_coupling_size_MHz": 2.23, "highest_NQR_line_MHz": 1.17}, "S3": {"Vzz_1e21_V_per_m2": 1.39, "asymmetry": 0.4, "Vzz_axis": "along c (towards a neighbouring Zr)", "isotope": "33S", "quadrupole_coupling_size_MHz": 2.34, "highest_NQR_line_MHz": 1.2}, "S4": {"Vzz_1e21_V_per_m2": -1.21, "asymmetry": 0.05, "Vzz_axis": "along c", "isotope": "33S", "quadrupole_coupling_size_MHz": 2.04, "highest_NQR_line_MHz": 1.02}, "S5": {"Vzz_1e21_V_per_m2": -0.95, "asymmetry": 0.65, "Vzz_axis": "towards a neighbouring Zr", "isotope": "33S", "quadrupole_coupling_size_MHz": 1.59, "highest_NQR_line_MHz": 0.848}}}, "ground_state": {"method": "r²SCAN+rVV10", "program": "dft", "energy_above_hull_meV_per_atom": 0, "magnetic_order": "none"}, "notes_on_the_results": {"notes": ["By Löwdin's projections, S1's p orbital along the axis of Vzz holds 1.63 electrons, and the two across it 1.56 each on average; S2's p orbital along the axis of Vzz holds 1.54 electrons, and the two across it 1.61 each on average; S3's p orbital along the axis of Vzz holds 1.55 electrons, and the two across it 1.62 each on average. These counts move charge from anions to cations, so they compare only between sites with like neighbours, and to about 0.03 electron. In our tests an imbalance of under 0.2 electron followed the gradient poorly.", "The remaining notes are on the crystal's structure and ground state.", "At its size, the gap in r²SCAN+rVV10 is typically 20 to 40% too narrow, by our tests, and can be under half the real one."]}, "run_times": {"this_property": ["r²SCAN+rVV10 single point with electric field gradients (48 atoms, 32 k-points): 31 s on 16 vCPUs (AMD EPYC).", "r²SCAN+rVV10 single point (48 atoms, 32 k-points): 51 s on 16 vCPUs (AMD EPYC).", "Together these used 22 vCPU-minutes."]}}